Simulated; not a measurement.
{"material": "amorphous Ga₀.₆Nb₀.₄O₁.₉ on GaN", "family": "amorphous insulators on GaN and silicon carbide", "design": {"channel": "GaN", "host": "Ga", "guest": "Nb", "share": 0.4, "nitrogen": 0}, "what": "one cell of amorphous Ga₀.₆Nb₀.₄O₁.₉", "formula": "Ga23Nb15O72", "method": "Quenched from the melt with the learned potential PET-MAD, which also gave the vibrations, and relaxed with its cell in r²SCAN (our DFT code). The gap with vibrations is from one snapshot, so its difference from the gap at rest is noisy. A gap is at Γ. It passes over one filled level for every 20 anions, and up to as many empty ones that are spread over fewer than ten atoms. The optical permittivity is from r²SCAN in VASP.", "check_against_measurements": {"summary": "Barriers for holes were compared with 18 photoemission values from three groups, mostly of simple oxides on GaN. A change of insulator within one group's values was 0.63 eV off, against 1.03 eV for predicting no change, but among the metal oxides alone it was hardly better than predicting no change. Barriers for electrons failed the same check (1.6 eV off, no better than no change), and oxynitrides, the interface's own dipole and the other properties are unchecked.", "properties": {"barrier for holes": {"bar": "missed, with an error in a change of 0.63 eV, where 0.5 was allowed and predicting no change gives 1.03", "least_change_taken_as_resolved": "0.65 eV"}}, "failed": {"barrier for electrons": "an error in a change of 1.63 eV, against a bar of 0.50 and 1.60 for predicting no change"}}, "known_limit": "Against 12 measured cases on GaN and SiC, ten of this method's conduction edges were within about 0.8 eV, as often high as low. MgO's was about 3 eV too low, and that of an oxide of Al and Ti 1.5 eV too high. So a change in the barrier for electrons between insulators was no better than predicting none.", "caveats": ["By our own rule, a cell is partly crystallised if its cations' strongest Bragg peak is over half a perfect crystal's. Glassy ones have 0.15 to 0.4 of it, and some lie between.", "The hybrid's gaps of these glasses can miss those of real films by about 2 eV either way. Silica's is 9.9 eV against a measured 8.9 (Afanas'ev and Stesmans, 2000), and MgO's barriers on GaN are 2.3 eV for holes and 0.1 for electrons, against a measured 1.2 and 2.8 (Supardan and colleagues, 2019)."], "quench_ps": 15.0, "partly_crystallised": false, "density_g_cm3": 4.304, "optical_permittivity_zz": 3.555, "gap_ev": {"r2scan": 3.609, "hse06": 4.719, "dielectric_dependent_pbe0": 5.788, "dielectric_dependent_pbe0_with_vibrations": 5.568}, "cations": {"Ga": {"anions_around": 4.435, "median_bond_angstrom": 1.868}, "Nb": {"anions_around": 5.533, "median_bond_angstrom": 1.957}}, "largest_force_left_ev_angstrom": 0.013, "structure_from_learned_potential": {"lattice_angstrom": [[11.742, 0.0, 0.0], [0.0, 11.742, 0.0], [0.0, 0.0, 11.742]], "sites_fractional": [["Ga", 0.9084, 0.7447, 0.384], ["O", 0.7029, 0.8035, 0.5752], ["O", 0.4133, 0.5042, 0.0514], ["Ga", 0.3476, 0.5148, 0.9045], ["O", 0.6103, 0.0006, 0.713], ["O", 0.0916, 0.5199, 0.51], ["O", 0.997, 0.5874, 0.7432], ["Nb", 0.9308, 0.1541, 0.9831], ["O", 0.2155, 0.0865, 0.2726], ["O", 0.1629, 0.9863, 0.4778], ["O", 0.6241, 0.5604, 0.204], ["O", 0.5269, 0.1825, 0.4057], ["O", 0.8987, 0.3886, 0.3938], ["O", 0.4187, 0.0126, 0.567], ["Nb", 0.1491, 0.1447, 0.4119], ["Ga", 0.0946, 0.3117, 0.131], ["O", 0.912, 0.088, 0.1532], ["O", 0.0761, 0.2045, 0.0195], ["Ga", 0.5621, 0.5279, 0.345], ["Ga", 0.9219, 0.9416, 0.2101], ["O", 0.8854, 0.2418, 0.8562], ["Ga", 0.7402, 0.9164, 0.683], ["Ga", 0.0681, 0.9509, 0.8169], ["O", 0.686, 0.6042, 0.7164], ["Nb", 0.6135, 0.6801, 0.6041], ["O", 0.7918, 0.4509, 0.8818], ["O", 0.7856, 0.372, 0.6272], ["O", 0.051, 0.4409, 0.2237], ["O", 0.1929, 0.0298, 0.8456], ["Nb", 0.9723, 0.9626, 0.5252], ["Nb", 0.3182, 0.4767, 0.2027], ["O", 0.0378, 0.8088, 0.8871], ["O", 0.3097, 0.87, 0.6935], ["O", 0.0134, 0.6529, 0.3223], ["Ga", 0.0725, 0.8198, 0.0482], ["Ga", 0.7864, 0.334, 0.7788], ["O", 0.1044, 0.2909, 0.4877], ["Nb", 0.7874, 0.4566, 0.4944], ["O", 0.9755, 0.7748, 0.5322], ["O", 0.228, 0.5938, 0.1899], ["O", 0.0619, 0.6631, 0.0569], ["Nb", 0.0415, 0.5857, 0.9072], ["Ga", 0.7336, 0.5989, 0.8667], ["O", 0.6409, 0.2798, 0.82], ["O", 0.9115, 0.8457, 0.0791], ["Ga", 0.8999, 0.2808, 0.2719], ["Ga", 0.2937, 0.9696, 0.9373], ["Nb", 0.462, 0.9584, 0.7339], ["Nb", 0.355, 0.7056, 0.6662], ["O", 0.8616, 0.5489, 0.1384], ["Ga", 0.0175, 0.5878, 0.186], ["O", 0.4179, 0.5886, 0.3241], ["O", 0.5362, 0.9477, 0.132], ["Nb", 0.2409, 0.9534, 0.1877], ["Ga", 0.3964, 0.7413, 0.3569], ["Ga", 0.8401, 0.4285, 0.0344], ["O", 0.7522, 0.1425, 0.0157], ["Ga", 0.4305, 0.1638, 0.528], ["O", 0.6042, 0.5977, 0.9455], ["O", 0.4374, 0.9328, 0.889], ["O", 0.04, 0.9474, 0.667], ["O", 0.6812, 0.7625, 0.103], ["O", 0.0587, 0.2463, 0.2841], ["O", 0.5078, 0.7932, 0.686], ["O", 0.3724, 0.6318, 0.802], ["O", 0.7568, 0.2183, 0.2859], ["O", 0.9018, 0.306, 0.1135], ["O", 0.7483, 0.9677, 0.2392], ["O", 0.9545, 0.0171, 0.9108], ["O", 0.4799, 0.3819, 0.2573], ["O", 0.4861, 0.2691, 0.6291], ["O", 0.2878, 0.1818, 0.4736], ["Nb", 0.6307, 0.8566, 0.2172], ["O", 0.8745, 0.5788, 0.5271], ["O", 0.0854, 0.9082, 0.1891], ["Nb", 0.5878, 0.2724, 0.2985], ["O", 0.9958, 0.4562, 0.9732], ["O", 0.4552, 0.6168, 0.5793], ["O", 0.6622, 0.3963, 0.3843], ["O", 0.3306, 0.0494, 0.0766], ["O", 0.2437, 0.3598, 0.1249], ["O", 0.3196, 0.8496, 0.2683], ["O", 0.6719, 0.3791, 0.0658], ["O", 0.1922, 0.5445, 0.8982], ["O", 0.5424, 0.7951, 0.3342], ["O", 0.6512, 0.5789, 0.4732], ["O", 0.5053, 0.1848, 0.9584], ["O", 0.1867, 0.6815, 0.6429], ["Ga", 0.8731, 0.8198, 0.9251], ["Ga", 0.7484, 0.1091, 0.1702], ["O", 0.3331, 0.7815, 0.4923], ["O", 0.8321, 0.9936, 0.5841], ["O", 0.7728, 0.7357, 0.3089], ["O", 0.3925, 0.3785, 0.8362], ["Ga", 0.7539, 0.6476, 0.1829], ["O", 0.7756, 0.8572, 0.8175], ["Ga", 0.6456, 0.2504, 0.9806], ["Ga", 0.4827, 0.0821, 0.0733], ["Nb", 0.0411, 0.6394, 0.6008], ["Ga", 0.2886, 0.9238, 0.5408], ["O", 0.4016, 0.1163, 0.7686], ["O", 0.2454, 0.4171, 0.3483], ["O", 0.225, 0.866, 0.0359], ["O", 0.9359, 0.9012, 0.3633], ["Ga", 0.5722, 0.5075, 0.0624], ["O", 0.8665, 0.661, 0.9202], ["O", 0.9922, 0.1056, 0.4565], ["Nb", 0.4751, 0.2544, 0.7866], ["Nb", 0.0957, 0.4117, 0.3901], ["O", 0.5821, 0.1661, 0.1698]]}, "structure_after_r2scan": {"lattice_angstrom": [[11.908, 0.247, -0.284], [0.247, 11.951, 0.299], [-0.284, 0.299, 11.267]], "sites_fractional": [["Ga", 0.8943, 0.7354, 0.3956], ["O", 0.712, 0.8051, 0.5667], ["O", 0.4209, 0.4926, 0.0443], ["Ga", 0.3401, 0.4966, 0.8974], ["O", 0.606, 0.0001, 0.6942], ["O", 0.0887, 0.5192, 0.5023], ["O", 0.0003, 0.5708, 0.7377], ["Nb", 0.9352, 0.1569, 0.9935], ["O", 0.1979, 0.069, 0.256], ["O", 0.1526, 0.0018, 0.4853], ["O", 0.6194, 0.5591, 0.2101], ["O", 0.5525, 0.1702, 0.4169], ["O", 0.911, 0.3739, 0.4075], ["O", 0.4059, 0.009, 0.5595], ["Nb", 0.1601, 0.1465, 0.3979], ["Ga", 0.0827, 0.3398, 0.12], ["O", 0.9219, 0.0748, 0.1628], ["O", 0.0722, 0.2158, 0.027], ["Ga", 0.559, 0.517, 0.3506], ["Ga", 0.9311, 0.9204, 0.1995], ["O", 0.8785, 0.2438, 0.8593], ["Ga", 0.7394, 0.9262, 0.6603], ["Ga", 0.0653, 0.9659, 0.8112], ["O", 0.6731, 0.618, 0.7175], ["Nb", 0.6126, 0.692, 0.5812], ["O", 0.7901, 0.4531, 0.8933], ["O", 0.7902, 0.3894, 0.6371], ["O", 0.051, 0.4588, 0.2328], ["O", 0.1968, 0.0291, 0.8232], ["Nb", 0.9563, 0.9847, 0.5029], ["Nb", 0.3209, 0.4799, 0.2041], ["O", 0.0402, 0.8196, 0.8747], ["O", 0.3111, 0.8643, 0.6992], ["O", 0.0068, 0.6863, 0.3076], ["Ga", 0.0822, 0.8069, 0.04], ["Ga", 0.7715, 0.3395, 0.7903], ["O", 0.1283, 0.2758, 0.4963], ["Nb", 0.7987, 0.4569, 0.4889], ["O", 0.9756, 0.7711, 0.5464], ["O", 0.2479, 0.6052, 0.1726], ["O", 0.06, 0.6539, 0.0523], ["Nb", 0.0394, 0.5685, 0.91], ["Ga", 0.7433, 0.6023, 0.8646], ["O", 0.6281, 0.29, 0.8267], ["O", 0.9102, 0.8304, 0.071], ["Ga", 0.9142, 0.2517, 0.3038], ["Ga", 0.3009, 0.9625, 0.9218], ["Nb", 0.4668, 0.9524, 0.7286], ["Nb", 0.3603, 0.7058, 0.6659], ["O", 0.8446, 0.5591, 0.1377], ["Ga", 0.9904, 0.5984, 0.1887], ["O", 0.4187, 0.5883, 0.327], ["O", 0.5238, 0.9748, 0.2058], ["Nb", 0.243, 0.9433, 0.1767], ["Ga", 0.3986, 0.7325, 0.3723], ["Ga", 0.8235, 0.4251, 0.059], ["O", 0.7564, 0.1496, 0.0264], ["Ga", 0.4351, 0.1565, 0.5163], ["O", 0.6549, 0.6173, 0.9911], ["O", 0.4451, 0.9178, 0.8889], ["O", 0.0111, 0.9756, 0.6586], ["O", 0.6154, 0.7838, 0.1284], ["O", 0.0778, 0.2606, 0.282], ["O", 0.509, 0.795, 0.6743], ["O", 0.3843, 0.6153, 0.8025], ["O", 0.7641, 0.2057, 0.2971], ["O", 0.9023, 0.3055, 0.1363], ["O", 0.7507, 0.9561, 0.2351], ["O", 0.9717, 0.0276, 0.9214], ["O", 0.4875, 0.3845, 0.2777], ["O", 0.4734, 0.2629, 0.62], ["O", 0.3079, 0.1778, 0.4213], ["Nb", 0.6252, 0.8591, 0.2617], ["O", 0.8728, 0.59, 0.4962], ["O", 0.0915, 0.8898, 0.1783], ["Nb", 0.6023, 0.2685, 0.3075], ["O", 0.0012, 0.4437, 0.9921], ["O", 0.4553, 0.6284, 0.5666], ["O", 0.6811, 0.3885, 0.3882], ["O", 0.333, 0.0386, 0.0661], ["O", 0.2344, 0.3775, 0.1235], ["O", 0.3331, 0.8452, 0.2659], ["O", 0.6658, 0.3785, 0.0731], ["O", 0.1893, 0.5335, 0.8957], ["O", 0.5463, 0.7824, 0.3926], ["O", 0.6518, 0.5691, 0.4752], ["O", 0.5078, 0.1684, 0.9571], ["O", 0.1953, 0.6707, 0.6498], ["Ga", 0.8838, 0.8191, 0.9075], ["Ga", 0.7643, 0.0995, 0.1831], ["O", 0.3115, 0.7829, 0.4914], ["O", 0.8106, 0.0049, 0.5428], ["O", 0.7633, 0.7374, 0.2975], ["O", 0.3781, 0.3621, 0.8309], ["Ga", 0.7219, 0.6605, 0.1559], ["O", 0.7838, 0.8891, 0.8094], ["Ga", 0.6349, 0.2465, 0.998], ["Ga", 0.4776, 0.0836, 0.0925], ["Nb", 0.0522, 0.6367, 0.6001], ["Ga", 0.2786, 0.9231, 0.5421], ["O", 0.4044, 0.1069, 0.7649], ["O", 0.2534, 0.425, 0.3574], ["O", 0.2291, 0.861, 0.023], ["O", 0.9344, 0.8941, 0.3636], ["Ga", 0.5716, 0.5094, 0.0649], ["O", 0.8783, 0.664, 0.8969], ["O", 0.9764, 0.1235, 0.4162], ["Nb", 0.4684, 0.2449, 0.7849], ["Nb", 0.1085, 0.4054, 0.3952], ["O", 0.5769, 0.1867, 0.1663]]}, "run_times": ["r²SCAN and HSE06 on the channel's crystal in our DFT code (4 atoms): 11 s on 16 vCPUs (Intel Xeon).", "melt, quench and vibrations of the glass with PET-MAD, 6 runs (110 atoms): 2,118 to 2,703 s each on 4 vCPUs (AMD EPYC).", "r²SCAN relaxation of the glass in our DFT code, 6 runs (110 atoms): 186 to 774 s each on 16 vCPUs (AMD EPYC, Intel Xeon).", "levels of the glass in our DFT code, once with HSE06 and twice with dielectric-dependent PBE0, 6 runs (110 atoms): 382 to 676 s each on 16 vCPUs (AMD EPYC, Intel Xeon).", "melt and quench of the insulator on the channel with PET-MAD, 10 runs (293 atoms): 808 to 1,729 s each on 16 vCPUs (AMD EPYC, Intel Xeon).", "r²SCAN relaxation of the stack in our DFT code, 10 runs (383 atoms): 372 to 898 s each on 16 vCPUs (AMD EPYC, Intel Xeon)."]}